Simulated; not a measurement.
{"formula": "Ag2VF6", "space_group": "P4_2/mnm", "property": "altermagnetism and spin splitting", "method": {"name": "r²SCAN+U (U = 1 eV on V)", "program": "dft", "known_error": "Its classing of a given order agreed with a second analysis for all 137 antiferromagnets in our tests, and r²SCAN overstated the largest splitting by 40% in the one metal that we set against photoemission (Yang et al., arXiv:2405.12575)."}, "notes": ["These values belong to the calculated collinear order, which may well not be the real one, and another order would have others.", "A mean splitting is over a k-mesh with points where symmetry allows no splitting, which in our tests made it typically 5% too low, and can hide most of a small one.", "The remaining notes are on the crystal's structure and ground state.", "In our tests on five chlorides and bromides, the gap in r²SCAN with a U was up to 1.5 eV too narrow. We have tested no fluoride, whose gap may be several eV too narrow.", "r²SCAN+U can choose the wrong magnetic order, or give one to a crystal that really has none.", "A U can give moments to a compound with one d electron that really has none, as it does the metal SrVO₃, and VO₂, whose ions really pair."], "caution": "Some of these results are doubtful; see the notes after them.", "structure": {"cell": {"a": 5.137, "c": 10.299}, "sites": [["Ag", "4e", 0, 0, 0.3385], ["V", "2a", 0, 0, 0], ["F", "4f", 0.2487, 0.2487, 0], ["F", "8j", 0.3218, 0.3218, 0.3678]], "relaxed_in": "r²SCAN+U (U = 1 eV on V)", "starting_structure": "a calculated one from the Open Quantum Materials Database"}, "values": {"is_altermagnet": true, "largest_spin_moment_within_a_sphere_μB": 0.79, "wave_type": "d", "mean_splitting_in_the_top_1_eV_of_filled_states_eV": 0.017, "mean_splitting_in_the_bottom_1_eV_of_empty_states_eV": 0.01, "largest_splitting_in_those_filled_states_eV": 0.177, "is_clearly_below_other_sorts_of_order": false, "best_other_order_less_best_altermagnet_meV_per_magnetic_atom": 0.1}, "ground_state": {"method": "r²SCAN+U", "program": "dft", "energy_above_hull_meV_per_atom": 8, "magnetic_order": "antiferromagnetic", "kind_of_order_is_decided_in_this_method": false}, "notes_on_the_results": {"notes": ["In the calculated order, spins are parallel out to 5.14 Å, and opposed in all of the V–V pairs at 6.30 Å and in none at 7.26 Å. The real crystal's pattern can be another.", "It is an altermagnet, of d-wave type. No translation or inversion takes one spin's atoms to the other's, but a fourfold screw rotation does. So the two spins' bands are split, with a sign that changes across two surfaces through Γ. Of the orders that were searched, the best that isn't an altermagnet lies within 0.5 meV per V of it, which is too close to rank. That compares the best order of each sort on the structure and k-points of the search's rougher runs, and so leaves out what each gains by relaxing. An order that alternates from cell to cell is no altermagnet. For each of the 5 distinct ways to double the cell, the one that is most like this order was also run, with no atom moved from this order's own relaxed structure. The lowest of those, which alternates across the (001) planes, lies within 0.5 meV per V of it, which is too close to rank. The energy that is given for the best other order counts the lowest of the doubled cells too.", "The splittings leave out spin–orbit coupling, and are between each band and the same band of the other spin at its k-point. The largest splitting found in the top 1 eV of the filled states is 0.18 eV, between −0.90 and −0.72 eV from the valence top, at a point near k = (0.38, 0.33, 0.44). Bands are paired in order of energy, which understates a splitting where they cross. Here k is in the reciprocal axes of the conventional cell.", "The remaining notes are on the crystal's structure and ground state.", "The crystal lies 8 meV per atom above another structure of this formula, one from our own calculations in space group P-1.", "The magnetic order is undecided, since the lowest states are too close to rank with confidence.", "The gap depends on the order: in r²SCAN+U and on the same k-points, another state, with a net moment of 1.0 μB per formula unit, has a gap that is 0.08 eV narrower."]}, "run_times": {"this_property": ["r²SCAN+U single point (18 atoms, 64 k-points, spin-polarised): 23 s on 4 vCPUs (AMD EPYC).", "r²SCAN+U single point, 5 runs (36 atoms, 32 k-points, spin-polarised): 17 to 22 s each on 16 vCPUs (AMD EPYC), summing to 96 s.", "Together these used 27 vCPU-minutes."]}}